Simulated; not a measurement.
{"material": "amorphous Sn₅₆Zn₃₂Si₁₂ oxide", "family": "amorphous oxide semiconductors", "design": {"base": "Sn", "second": "Zn", "second_percent": 32, "third": "Si", "third_percent": 12, "fourth": null, "fourth_percent": 0}, "nominal_atomic_percent": {"O": 62.69, "Si": 4.48, "Sn": 20.9, "Zn": 11.94}, "method": "One cell of this glass, which learned potentials quenched from the melt and DFT then relaxed. One cell's values scatter about the glass's. Springs kept the hot anions from pairing. So fast a quench leaves more disorder than a real glass has, and the composition may really crystallise or unmix. VASP then calculated the cells in r²SCAN+rVV10 at one k-point, without spin. A cell counts as relaxed if no force is over 0.15 eV/Å. A learned potential proposes how the ions follow a strain or a field, and directions in which it slides are pinned. That can leave one cell's modulus a fifth too high. The moduli are Voigt's averages, an upper bound. Neighbours are counted within 1.32 times the cation's usual distance to its three nearest anions, and their means are over the cations. The mean bond length averages each kind of bond's median. The formation energy is from the elements' crystals and molecules, whose runs had their own cutoff and k-meshes, with no correction. The electrons' responses are plain r²SCAN's. ε∞ is from our DFT code, by perturbation theory on a 3×3×3 mesh, with the cells as VASP had relaxed them. The ions' part of κ is VASP's, with Born charges from a finite field at one k-point. The spectrum is VASP's, of independent electrons on a 3×3×3 mesh, with the empty bands raised by HSE06's shift. Tauc's line is fitted where α is 30,000 to 200,000 per cm, and no gap is given where it ends well below the cells' lowest transitions. The index is at 633 nm, from our DFT code's ε∞, with that spectrum's dispersion.", "check_against_measurements": {"summary": "Against measurements on dense films and bulk glasses of oxides and oxynitrides, this method's mean error, and its root-mean-square error in a change, were: density 1% low and 5% (45 cases); Young's modulus 18% low and 21% (29 cases); index 1% high and 3% (34 cases); dielectric constant κ 3% low and 37% (76 cases); Tauc gap 13% low and 23% (31 cases, and 1 with no value). Over amorphous materials of all sorts, they were 1% high and 2% for 50 bond lengths, and 1% high and 13% for 53 coordination numbers. No formation energy or thermal conductivity was compared. Those cases had ε∞ from VASP's finite field at one k-point, so the index and κ with our DFT code's ε∞ haven't been compared with measurements.", "properties": {"density": {"bar": "met", "least_change_taken_as_resolved": "12%"}, "Young's modulus": {"bar": "missed, with an error in a change of 21% (23% among films), against a bar of 11% and 64% for predicting no change", "least_change_taken_as_resolved": "26%"}, "refractive index": {"bar": "missed, with an error in a change of 4.1% among films, against a bar of 3.5% and 19% for predicting no change", "least_change_taken_as_resolved": "7%"}, "dielectric constant κ": {"bar": "missed, with an error in a change of 37% (45% among films), against a bar of 15% and 90% for predicting no change", "least_change_taken_as_resolved": "57%"}, "mean bond length": {"bar": "missed, with an error in a change of 2.7% among films, against a bar of 2% and 22% for predicting no change", "least_change_taken_as_resolved": "4%"}, "mean coordination number": {"bar": "missed, with an error in a change of 13% (15% among films), against a bar of 10% and 69% for predicting no change", "least_change_taken_as_resolved": "17%"}}}, "atoms_in_the_cell": {"O": 62, "Si": 4, "Sn": 21, "Zn": 12}, "density_g_per_cm3": 5.941, "youngs_modulus_gpa": 110.462, "mean_coordination": 5.162, "mean_bond_length_angstrom": 2.009, "formation_energy_ev_per_atom": -1.847, "static_dielectric_constant": 15.517, "refractive_index": 2.058, "bulk_modulus_gpa": 103.324, "shear_modulus_gpa": 41.784, "electronic_dielectric_constant": 4.046, "hse06_gap_between_levels_at_gamma_ev": 2.372, "failures": [], "structure_from_the_learned_potential": {"cubic_cell_side_angstrom": 10.727, "positions_angstrom": {"O": [[5.891, 2.057, 1.683], [5.729, 3.895, 10.13], [3.615, 2.888, 3.905], [9.57, 9.793, 2.477], [5.429, 7.621, 6.862], [3.454, 7.671, 5.137], [0.871, 8.049, 5.235], [1.194, 3.608, 2.412], [9.57, 2.435, 4.727], [7.996, 5.048, 9.355], [8.166, 6.531, 6.995], [1.081, 0.662, 7.56], [1.319, 2.71, 5.343], [10.668, 0.669, 10.555], [4.737, 2.437, 6.889], [1.274, 2.902, 10.05], [2.609, 7.904, 10.491], [2.873, 1.416, 1.125], [4.156, 1.962, 9.348], [9.596, 2.688, 1.572], [5.912, 0.446, 5.348], [2.596, 6.315, 1.838], [7.385, 8.065, 9.52], [4.876, 5.221, 3.183], [10.144, 5.19, 0.532], [8.104, 10.442, 0.156], [3.633, 4.23, 0.869], [6.27, 3.311, 4.558], [9.459, 4.909, 3.089], [0.799, 0.966, 2.862], [3.18, 8.846, 2.901], [7.742, 7.495, 1.867], [1.82, 5.377, 4.222], [2.685, 8.553, 7.765], [4.2, 5.656, 8.657], [10.444, 8.722, 7.447], [4.504, 5.011, 5.838], [4.695, 8.74, 9.404], [8.978, 7.807, 4.882], [10.035, 5.03, 5.795], [2.425, 3.269, 7.781], [7.686, 4.454, 1.159], [2.73, 10.515, 5.445], [1.765, 5.933, 7.032], [5.88, 8.455, 4.054], [4.232, 0.409, 3.365], [0.367, 7.434, 2.496], [6.28, 0.219, 8.445], [1.806, 5.583, 10.074], [7.92, 2.442, 10.184], [7.378, 9.196, 6.574], [5.373, 9.6, 1.355], [6.844, 5.792, 4.522], [5.349, 6.78, 0.857], [8.822, 0.993, 7.445], [2.555, 10.409, 9.698], [7.711, 1.003, 3.128], [10.413, 10.711, 5.422], [10.201, 7.967, 10.582], [10.26, 3.304, 7.868], [7.196, 3.367, 7.288], [10.223, 5.914, 8.29]], "Si": [[5.583, 4.771, 4.615], [3.099, 8.957, 9.33], [7.329, 3.929, 10.305], [9.321, 4.316, 1.608]], "Sn": [[8.689, 4.615, 7.45], [2.256, 1.532, 8.96], [3.749, 6.09, 10.603], [5.825, 1.623, 3.67], [0.781, 6.713, 0.672], [1.333, 9.574, 6.527], [0.146, 4.055, 4.224], [0.809, 2.027, 1.102], [1.979, 7.371, 3.687], [10.507, 1.838, 6.473], [4.331, 9.568, 4.658], [6.489, 1.522, 6.99], [10.232, 6.971, 6.374], [3.004, 4.464, 2.777], [1.106, 4.609, 8.474], [4.48, 2.513, 0.438], [6.211, 8.99, 8.177], [7.076, 7.508, 5.488], [3.633, 6.621, 6.887], [9.65, 0.67, 3.6], [6.992, 8.837, 0.597]], "Zn": [[9.279, 7.95, 3.008], [3.247, 3.229, 5.916], [9.068, 1.06, 9.422], [7.747, 1.378, 1.182], [4.735, 3.744, 8.296], [8.963, 6.851, 9.552], [9.078, 9.897, 6.728], [6.634, 5.876, 2.153], [10.03, 9.751, 0.583], [2.372, 1.32, 3.991], [3.602, 10.401, 1.585], [4.858, 7.926, 2.348]]}}, "structure_relaxed_by_dft": {"cubic_cell_side_angstrom": 10.699, "positions_angstrom": {"O": [[5.879, 2.073, 1.683], [5.697, 3.906, 10.107], [3.616, 2.865, 3.891], [9.524, 9.76, 2.457], [5.396, 7.624, 6.827], [3.455, 7.635, 5.104], [0.878, 8.026, 5.222], [1.187, 3.598, 2.407], [9.53, 2.429, 4.708], [7.961, 5.054, 9.33], [8.129, 6.524, 6.986], [1.069, 0.661, 7.546], [1.308, 2.686, 5.321], [10.655, 0.681, 10.51], [4.709, 2.391, 6.862], [1.273, 2.913, 10.021], [2.594, 7.886, 10.492], [2.858, 1.413, 1.117], [4.154, 1.943, 9.314], [9.569, 2.696, 1.561], [5.895, 0.425, 5.336], [2.605, 6.297, 1.847], [7.383, 8.061, 9.507], [4.87, 5.187, 3.184], [10.123, 5.209, 0.524], [8.098, 10.448, 0.148], [3.607, 4.205, 0.868], [6.28, 3.292, 4.559], [9.437, 4.921, 3.079], [0.79, 0.952, 2.85], [3.165, 8.835, 2.888], [7.74, 7.468, 1.854], [1.805, 5.36, 4.221], [2.672, 8.522, 7.747], [4.196, 5.643, 8.62], [10.422, 8.694, 7.444], [4.502, 4.984, 5.84], [4.677, 8.675, 9.384], [8.973, 7.785, 4.878], [9.987, 5.013, 5.777], [2.411, 3.259, 7.752], [7.667, 4.454, 1.157], [2.739, 10.485, 5.449], [1.738, 5.921, 7.014], [5.877, 8.429, 4.026], [4.226, 0.395, 3.351], [0.375, 7.435, 2.475], [6.247, 0.207, 8.441], [1.813, 5.574, 10.038], [7.889, 2.449, 10.15], [7.347, 9.184, 6.554], [5.364, 9.587, 1.335], [6.838, 5.778, 4.507], [5.345, 6.741, 0.858], [8.771, 1.0, 7.414], [2.553, 10.381, 9.679], [7.683, 0.993, 3.134], [10.387, 10.677, 5.411], [10.203, 7.971, 10.524], [10.211, 3.288, 7.853], [7.135, 3.369, 7.297], [10.192, 5.895, 8.276]], "Si": [[5.582, 4.747, 4.617], [3.084, 8.922, 9.315], [7.298, 3.936, 10.28], [9.299, 4.327, 1.596]], "Sn": [[8.643, 4.611, 7.431], [2.251, 1.532, 8.936], [3.759, 6.055, 10.57], [5.798, 1.618, 3.663], [0.803, 6.725, 0.652], [1.325, 9.553, 6.515], [0.138, 4.042, 4.214], [0.807, 2.029, 1.098], [1.978, 7.351, 3.668], [10.471, 1.835, 6.455], [4.34, 9.539, 4.659], [6.474, 1.5, 6.979], [10.227, 6.944, 6.37], [2.996, 4.448, 2.778], [1.092, 4.589, 8.46], [4.471, 2.501, 0.428], [6.194, 8.951, 8.164], [7.065, 7.497, 5.47], [3.612, 6.601, 6.863], [9.619, 0.654, 3.593], [7.004, 8.839, 0.611]], "Zn": [[9.266, 7.912, 3.003], [3.228, 3.205, 5.897], [9.028, 1.058, 9.399], [7.734, 1.402, 1.189], [4.758, 3.742, 8.241], [8.943, 6.833, 9.552], [9.05, 9.864, 6.728], [6.623, 5.859, 2.178], [10.026, 9.734, 0.574], [2.371, 1.289, 3.975], [3.58, 10.363, 1.562], [4.836, 7.906, 2.321]]}}, "run_times": ["r²SCAN response to a field in our DFT code, 4 runs (99 to 102 atoms): 28 to 37 s each on one H100."]}